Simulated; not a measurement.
{"formula": "Na2SrPuSe4", "space_group": "P2/m", "property": "relaxed structure and formation energy", "method": {"name": "r²SCAN+rVV10", "program": "dft", "known_error": "On compounds of Pa to Cm in our tests, with or without rVV10, it missed over 50 measured formation enthalpies by 0.07 to 0.08 eV per atom and 147 volumes by 2.2% on average."}, "notes": ["A learned potential took the relaxation's first steps, and DFT finished it. No distortion of lower symmetry was looked for, except any that an order of spins or orbitals brings, so the crystal may be unstable against one.", "The values with spin–orbit coupling rest on a further run, with no atom moved and the spins started along c. All the others leave it out. With Pa to Cm we haven't tested the coupling's effect on the formation energy against measurement, and it can differ much between functionals and between programs.", "The hull is built from a list of measured and predicted phases of these elements, in the same method. Most of those were relaxed by a learned potential and then loosely by DFT, which in a few left the potential's cell as it was.", "In our tests the cohesive energies of Th to Cm missed by up to 1 eV per atom.", "The density takes Pu's mass number as 244.", "A label such as Na1 counts that element's sites, in the structure's order.", "Our list of phases has no other structure of this formula, so none was compared.", "A partly filled 5f shell has several states in r²SCAN, and a calculation can end in one that is up to 0.1 eV per atom above the lowest, with another gap and another ranking of the magnetic orders.", "The moments on plutonium are the spins alone, without the orbital moment, which opposes the spin and is usually as large or larger. The real moments on plutonium, and their order, may be quite different, or they may vanish. With five 5f electrons plutonium's real moment is about 1 μB at most, and with six it is zero, so a larger spin here doesn't mean a larger real moment.", "Plutonium has no stable isotope, so this crystal is radioactive.", "With spin–orbit coupling a gap in r²SCAN+rVV10 is usually too narrow, so it needn't be nearer the real one than the gap without.", "r²SCAN+rVV10 can choose the wrong magnetic order, or give one to a crystal that really has none."], "structure": {"cell": {"a": 7.235, "b": 4.269, "c": 7.41, "beta": 109.55}, "sites": [["Na", "1a", 0, 0, 0], ["Na", "1f", 0, 0.5, 0.5], ["Sr", "1e", 0.5, 0.5, 0], ["Pu", "1g", 0.5, 0, 0.5], ["Se", "2m", 0.2607, 0, 0.7287], ["Se", "2n", 0.2661, 0.5, 0.2741]], "relaxed_in": "r²SCAN+rVV10", "before_relaxation": {"source": "a calculated one from the Alexandria database", "space_group": "P2/m", "cell": {"a": 7.368, "b": 4.297, "c": 7.482, "beta": 109.6}, "sites": [["Na", "1a", 0, 0, 0], ["Na", "1f", 0, 0.5, 0.5], ["Sr", "1e", 0.5, 0.5, 0], ["Pu", "1g", 0.5, 0, 0.5], ["Se", "2m", 0.2637, 0, 0.7281], ["Se", "2n", 0.2709, 0.5, 0.276]]}}, "values": {"formation_energy_eV_per_atom": -1.717, "energy_above_hull_meV_per_atom": 33, "cohesive_energy_eV_per_atom": 4.06, "band_gap_eV": 0.54, "gap_is_direct": false, "least_direct_gap_eV": 0.78, "density_g_per_cm3": 5.34, "volume_Å3_per_atom": 26.96, "magnetic_order": "antiferromagnetic", "kind_of_order_is_decided_in_this_method": true, "net_moment_μB_per_formula_unit": 0.0, "formation_energy_with_spin_orbit_eV_per_atom": -1.724, "band_gap_with_spin_orbit_eV": 0.39, "dimensions_of_bonding": 3, "is_polar": false, "nearest_neighbours_Å": {"Pu–Se": 2.8, "Na–Se": 2.94, "Sr–Se": 3.04}, "neighbours": {"Na1": "6 Se (4 at 3.13 and 2 at 3.18 Å) [NaSe₆ octahedron, angles 86 to 94°]", "Na2": "6 Se (2 at 2.94 and 4 at 2.97 Å) [NaSe₆ octahedron, angles 85 to 95°]", "Sr": "6 Se (4 at 3.04 and 2 at 3.05 Å) [SrSe₆ octahedron, angles 83 to 97°]", "Pu": "6 Se (2 at 2.80 and 4 at 2.89 Å) [PuSe₆ octahedron, angles 85 to 95°]", "Se1": "1 Pu at 2.80 Å, 3 Na (2 at 2.97 and 1 at 3.18 Å) and 2 Sr at 3.04 Å", "Se2": "2 Pu at 2.89 Å, 3 Na (1 at 2.94 and 2 at 3.13 Å) and 1 Sr at 3.05 Å"}, "lowest_mixture_of_other_formulas": [{"formula": "Na2PuSe3", "space_group": "C2/m", "share_of_atoms": 0.75, "formation_energy_eV_per_atom": -1.537, "structure_is_from": "Alexandria"}, {"formula": "SrSe", "space_group": "Fm-3m", "share_of_atoms": 0.25, "formation_energy_eV_per_atom": -2.388, "structure_is_from": "the Materials Project"}], "energy_above_that_mixture_meV_per_atom": 33}, "notes_on_the_results": {"notes": ["Through its 6 Se, Na1 shares edges with 6 Na, 4 Sr and 2 Pu, and corners with 6 Pu. Through its 6 Se, Na2 shares edges with 6 Na, 2 Sr and 4 Pu, and corners with 6 Sr. Through its 6 Se, Sr shares edges with 6 Na, 2 Sr and 4 Pu, and corners with 6 Na. Through its 6 Se, Pu shares edges with 6 Na, 4 Sr and 2 Pu, and corners with 6 Na.", "The formation energy is relative to bcc Na, fcc Sr (ferromagnetic in r²SCAN+rVV10, unlike the real metal; the moments lower that metal by about 8 meV per Sr atom), distorted δ-Pu (not its usual form, antiferromagnetic in r²SCAN+rVV10, unlike the real metal) and trigonal Se.", "Its gap is called direct or indirect in the zone of the magnetic cell, which is twice as large as the crystal's primitive cell and folds its bands. r²SCAN puts the filled 5f levels of plutonium too high and the empty ones too low, so the real gap may be much wider than r²SCAN's.", "A run with spin–orbit coupling can settle in several states, so it was started both afresh and from the saved density of a run without the coupling. The start from the density gives the values with the coupling, since it ended 116 meV per Pu atom below the fresh start, which had a gap of 0.22 eV. These starts can't rule out a still lower state. Each run that read the density was on the DFT code, and its time includes a repeat of the run that saved it."]}, "run_times": {"relaxation_and_ground_state": ["The learned potential PET-OMat, first guess at the structure, which DFT may not use (8 atoms): 10 s on 4 vCPUs (AMD EPYC).", "r²SCAN+rVV10 single point, 5 runs (8 atoms, spin-polarised): from 70 s to 1.9 min (both of those: 96 k-points, light settings) on 4 vCPUs (Intel Xeon), summing to 7.7 min.", "r²SCAN+rVV10 single point, 11 runs (spin-polarised): from 21 s (16 atoms, 50 k-points, light settings) to 86 s (16 atoms, 100 k-points) on 16 vCPUs, summing to 8.3 min.", "r²SCAN+rVV10 relaxation (8 atoms, 96 k-points, spin-polarised, 6 steps): 2.0 min on 16 vCPUs (Intel Xeon).", "r²SCAN+rVV10 single point with band energies, 3 runs (16 atoms, spin-polarised): from 61 s (36 k-points, bands at 13 k-points) to 2.3 min (100 k-points, bands at 111 k-points) on 16 vCPUs (Intel Xeon), summing to 4.7 min.", "r²SCAN+rVV10+SOC single point with band energies, 2 runs (16 atoms, 36 k-points): 12 min (bands at 13 k-points) and 59 min (with a search for the band edges over many further k-points) on 16 vCPUs (Intel Xeon).", "r²SCAN+rVV10+SOC single point with band energies, 2 runs (16 atoms, 36 k-points): 28 min (bands at 13 k-points) and 2.4 h (with a search for the band edges over many further k-points) on 4 vCPUs (Intel Xeon).", "Together these used 35 vCPU-hours."]}}